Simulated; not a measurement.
{"formula": "HfCo3B2", "space_group": "P6/mmm", "property": "phonon-limited electrical resistivity", "method": {"name": "An attempt at harmonic phonons and their coupling to the electrons by linear response in PBEsol, with spin–orbit coupling", "program": "dft", "known_error": "In our tests on 16 heavy metals it gave 0.6 to 1.3 times the measured resistivities, and typically 0.85 times."}, "notes": ["The second relaxation has no spin–orbit coupling.", "It's in PBEsol since we don't run r²SCAN's linear response with spin–orbit coupling.", "The remaining notes are on the crystal's structure and ground state.", "A real form can lie above another if it is made at high pressure or temperature. DFT can also misrank two forms, as r²SCAN puts rutile above anatase, and hcp Co above bcc.", "r²SCAN puts the magnetic metals Cr, Fe and Co too low in energy beside many of their compounds, so one that has been made can seem unstable, most of all where that element is among its competing phases."], "caution": "The crystal's structure or ground state is in some doubt; see the notes after the results.", "structure": {"cell": {"a": 4.791, "c": 3.025}, "sites": [["Hf", "1a", 0, 0, 0], ["Co", "3g", 0.5, 0, 0.5], ["B", "2c", "1/3", "2/3", 0]], "relaxed_in": "r²SCAN", "starting_structure": "a measured one from the Crystallography Open Database"}, "values": {"resistivity_300K_microohm_cm": null}, "ground_state": {"method": "r²SCAN", "program": "dft", "energy_above_hull_meV_per_atom": 47, "magnetic_order": "none"}, "notes_on_the_results": {"notes": ["No value is given. In PBEsol it has an imaginary harmonic phonon, of 17.6i meV at q = (0, 0, 0.5) in the reciprocal axes of the cell that is given. The crystal may distort, or be held by its atoms' own motion, or the functional may be wrong. Over the two modes of that frequency, B has 59% of the atoms' mean square displacement and Co 41%. That displacement is 59% in the plane of a and b and 41% along c. Of the mean square motion between B and its nearest neighbours (Co), nearly all is across the bonds. For the linear response, the crystal was first relaxed again in PBEsol, where its volume is 0.9% smaller.", "The remaining notes are on the crystal's structure and ground state.", "Another structure of this formula, one from the Materials Project in space group R-3m, lies 15 meV per atom below the crystal."]}, "run_times": {"this_property": ["PBEsol single point, 2 runs (6 atoms): 5 s (200 k-points) and 8 s (1,936 k-points) on 4 vCPUs (AMD EPYC).", "PBEsol relaxation (6 atoms, 768 k-points, 6 steps): 7 s on 4 vCPUs (AMD EPYC).", "PBEsol+SOC DFPT electron–phonon coupling with its ground state, Boltzmann resistivity and Eliashberg equations, stopped early after an imaginary phonon (6 atoms, 972 k-points, 36-point q-mesh): 7.9 min on 60 vCPUs (Intel Xeon).", "Together these used 8.0 vCPU-hours."]}}